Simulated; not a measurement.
{"formula": "Cs2TlMoF6", "space_group": "Fm-3m", "property": "band gap", "method": {"name": "HSE06, without phonons or spin–orbit coupling", "program": "dft", "known_error": "In our one test on a magnet of a 4d or 5d metal HSE06's gap was about 2 eV wider than the measured one, and in 44 magnetic insulators of 3d metals it missed by 0.7 eV on average."}, "notes": ["The least direct gap is taken within one spin.", "Spin–orbit coupling, which is left out, may narrow this gap.", "In our tests on 202 insulators with thallium, it took 0.15 eV off the gap in the median, and up to 1.0.", "HSE06's band edges were sought on its k-mesh, at points where the ground state's bands lie at or near their edges, and where its own levels pointed to a narrower gap. So a place that symmetry doesn't fix is usually taken from those bands, and is only rough.", "Excitations within a partly filled d shell can absorb light far below this gap.", "An atomic sphere holds only a third to three quarters of a 4d or 5d ion's spin.", "Coordinates of k are in the reciprocal axes of the conventional cell.", "The remaining notes are on the crystal's structure and ground state.", "The gap in r²SCAN+U may be too narrow, but a U on Mo or W can also open a gap in a crystal that is really a metal.", "r²SCAN+U can choose the wrong magnetic order, or give one to a crystal that really has none."], "caution": "The crystal's structure or ground state is in some doubt; see the notes after the results.", "values": {"band_gap_eV": 3.89, "gap_type": "indirect", "valence_top_at": "W", "conduction_bottom_at": "near k = (0.49, 0, 0)", "least_direct_gap_eV": 3.93, "least_direct_gap_at": "near k = (0.49, 0, 0)", "band_gap_with_spin_orbit_eV": null, "sizes_of_the_largest_moments_within_atomic_spheres_μB": {"Mo": 1.74}}, "structure": {"cell": {"a": 9.421}, "sites": [["Cs", "8c", 0.25, 0.25, 0.25], ["Tl", "4a", 0, 0, 0], ["Mo", "4b", 0.5, 0.5, 0.5], ["F", "24e", 0.2808, 0, 0]], "relaxed_in": "r²SCAN+U (U = 2.7 eV on Mo)", "starting_structure": "a measured one from the Crystallography Open Database"}, "ground_state": {"method": "r²SCAN+U", "program": "dft", "energy_above_hull_meV_per_atom": 0, "band_gap_eV": 4.01, "band_gap_with_spin_orbit_eV": 3.7, "magnetic_order": "ferromagnetic", "kind_of_order_is_decided_in_this_method": false}, "notes_on_the_results": {"notes": ["Both edges belong to the majority spin.", "HSE06 with spin–orbit coupling isn't set up here for magnets. The change that the coupling makes in r²SCAN+U would leave a gap of 3.58 eV, but what it does to this partly filled shell there needn't hold in HSE06.", "The remaining notes are on the crystal's structure and ground state.", "The magnetic order is undecided, since the lowest states are too close to rank with confidence.", "The gap depends on the order: in r²SCAN+U and on the same k-points, another state, with opposed spins and no net moment, has a gap that is 0.11 eV wider."]}, "run_times": {"this_property": ["HSE06 single point with band energies (10 atoms, 3×3×3 k-mesh, bands at 5 k-points, spin-polarised): 25 s on 16 vCPUs (AMD EPYC).", "PBEsol+U single point (10 atoms, 16 k-points, spin-polarised): 6 s on 4 vCPUs (AMD EPYC).", "HSE06 single point (10 atoms, 3×3×3 k-mesh, spin-polarised): 21 s on 16 vCPUs (AMD EPYC).", "Together these used 13 vCPU-minutes."]}}